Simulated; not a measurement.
{"formula": "Na2SnGe2O6(OH)2", "space_group": "P-1", "property": "Bader charges", "method": {"name": "r²SCAN, with Bader's analysis of the density", "program": "our DFT code", "known_error": "In our tests on over 100 crystals, our DFT code's and VASP's mean charges of an element differed by 0.01 e in the median, and by about 0.3 e at most, in perchlorates, where our DFT code's match a calculation with all the electrons."}, "notes": ["Sites are numbered by element in the order of the structure's list, and are given only where an element's atoms differ by 0.05 e or more.", "A Bader charge is not an oxidation state: in a salt it's usually smaller, and in an alloy it also counts how the atoms share the space.", "Our own script averages the atoms' charges, and gives any maximum of the density on a bond between two like atoms of a non-metal or metalloid to those atoms.", "The values leave out spin–orbit coupling.", "The remaining notes are on the crystal's structure and ground state.", "The gap in r²SCAN is typically 20 to 30% too narrow, by our tests."], "values": {"mean_charges_e": {"Na": 0.89, "Sn": 2.63, "Ge": 2.48, "O": -1.32, "H": 0.58}, "charges_of_unlike_sites_e": {"O1": -1.34, "O2": -1.29, "O3": -1.34, "O4": -1.32, "O5": -1.33, "O6": -1.3, "O7": -1.31, "O8": -1.31}, "mean_basin_volumes_Å3": {"Na": 8.2, "Sn": 9.8, "Ge": 7.8, "O": 16.1, "H": 2.8}}, "structure": {"cell": {"a": 5.537, "b": 5.867, "c": 11.365, "alpha": 88, "beta": 79.7, "gamma": 75.77}, "sites": [["Na", "2i", -0.009, 0.8244, 0.6504], ["Na", "2i", 0.2617, 0.4203, 0.062], ["Sn", "1a", 0, 0, 0], ["Sn", "1f", 0.5, 0, 0.5], ["Ge", "2i", 0.1783, 0.2837, 0.7497], ["Ge", "2i", 0.3261, 0.5604, 0.3748], ["O", "2i", 0.1322, 0.5582, 0.2662], ["O", "2i", 0.1644, 0.0637, 0.1406], ["O", "2i", 0.1576, 0.2526, 0.903], ["O", "2i", 0.2467, 0.8323, 0.4466], ["O", "2i", 0.2802, 0.3219, 0.4627], ["O", "2i", 0.2945, 0.0249, 0.6687], ["O", "2i", 0.3135, 0.7388, 0.938], ["O", "2i", 0.3595, 0.496, 0.7079], ["H", "2i", 0.3414, 0.982, 0.1256], ["H", "2i", 0.3131, 0.7011, 0.8557]], "relaxed_in": "r²SCAN", "starting_structure": "a calculated one from the Materials Project"}, "ground_state": {"method": "r²SCAN", "program": "our DFT code", "energy_above_hull_meV_per_atom": 0, "magnetic_order": "none"}, "run_times": {"this_property": ["Our DFT code, r²SCAN single point with Bader charges (30 atoms, 120 k-points): 18 s on 16 vCPUs (AMD EPYC)."]}}